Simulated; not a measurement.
{"formula": "CaPtTeO6", "space_group": "P-31c", "property": "band gap", "method": {"name": "HSE06, without phonons or spin–orbit coupling, but for the values that name the coupling", "program": "dft", "known_error": "We have no test on such crystals, and in our tests on nine compounds of Pd, Pt or Ir without moments, none an oxide, fluoride or chloride, HSE06 missed the measured gap by 0.3 eV on average, either way."}, "notes": ["If this gap lies between the filled and the empty d levels of Pt, excitations within that shell can absorb light far below it.", "HSE06's band edges were sought on its k-mesh, at points where the ground state's bands lie at or near their edges, and where its own levels pointed to a narrower gap. So a place that symmetry doesn't fix is usually taken from those bands, and is only rough.", "The change that spin–orbit coupling makes to the gap is from HSE06 made self-consistent with it.", "Coordinates of k are in the reciprocal axes of the conventional cell."], "values": {"band_gap_eV": 4.19, "gap_type": "indirect", "valence_top_at": "near k = (0.5, −0.04, 0.33)", "conduction_bottom_at": "near k = (0.63, −0.29, 0.08)", "least_direct_gap_eV": 4.24, "least_direct_gap_at": "near k = (0.56, −0.21, 0.29)", "band_gap_with_spin_orbit_eV": 4.11, "gap_type_with_spin_orbit": "indirect, but nearly direct", "least_direct_gap_with_spin_orbit_eV": 4.13}, "structure": {"cell": {"a": 5.205, "c": 10.028}, "sites": [["Ca", "2b", 0, 0, 0], ["Pt", "2c", "1/3", "2/3", 0.25], ["Te", "2d", "2/3", "1/3", 0.25], ["O", "12i", 0.0099, 0.3678, 0.6433]], "relaxed_in": "r²SCAN", "starting_structure": "a calculated one from the Alexandria database"}, "ground_state": {"method": "r²SCAN", "program": "dft", "energy_above_hull_meV_per_atom": 0, "band_gap_eV": 2.83, "band_gap_with_spin_orbit_eV": 2.76, "magnetic_order": "none"}, "run_times": {"this_property": ["HSE06 single point with band energies, 2 runs (18 atoms): 32 s (32 k-points, bands at 3 k-points) and 33 s (48 k-points, bands at 6 k-points) on 16 vCPUs (AMD EPYC).", "HSE06+SOC single point with band energies (18 atoms, 32 k-points, bands at 3 k-points): 2.1 min on 32 vCPUs (AMD EPYC).", "Together these used 86 vCPU-minutes."]}}